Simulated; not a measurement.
{"formula": "CsK2V3F12", "space_group": "P-1", "property": "refractive index and optical absorption", "method": {"name": "r²SCAN+U by independent particles, moved to HSE06's gap, without excitons, local fields, phonons or spin–orbit coupling", "program": "dft", "known_error": "We have no test on magnets, and in our tests on 54 other crystals with direct gaps over 1.2 eV, it missed the refractive index measured below the gap by 3% on average."}, "notes": ["In a magnet one shift for all transitions is crude, and those within an ion's own shell, which colour many such crystals, are missing.", "The onsets share the error of HSE06's gap. In our tests on 44 magnetic insulators of 3d metals, HSE06 missed the measured gap, mostly an edge of absorption, by 0.7 eV on average, and was usually too wide.", "Coordinates of k are in the reciprocal axes of the conventional cell.", "The remaining notes are on the crystal's structure and ground state.", "The crystal's structure is within 0.1 Å of space group C2/m.", "In our tests on five chlorides and bromides, the gap in r²SCAN with a U was up to 1.5 eV too narrow. We have tested no fluoride, whose gap may be several eV too narrow.", "r²SCAN+U can choose the wrong magnetic order, or give one to a crystal that really has none.", "With a U, an order of the d orbitals can distort a crystal far more than it really does."], "caution": "Some of these results are doubtful; see the notes after them.", "structure": {"cell": {"a": 7.308, "b": 7.479, "c": 7.485, "alpha": 60.04, "beta": 65.3, "gamma": 65.28}, "sites": [["Cs", "1a", 0, 0, 0], ["K", "2i", 0.0892, 0.676, 0.6734], ["V", "1d", 0.5, 0, 0], ["V", "1e", 0.5, 0.5, 0], ["V", "1f", 0.5, 0, 0.5], ["F", "2i", 0.2128, 0.028, 0.5557], ["F", "2i", 0.2138, 0.5556, 0.0266], ["F", "2i", 0.2261, 0.122, 0.1252], ["F", "2i", 0.427, 0.1014, 0.7349], ["F", "2i", 0.4277, 0.7246, 0.0994], ["F", "2i", 0.4648, 0.297, 0.3071]], "relaxed_in": "r²SCAN+U (U = 1 eV on V)", "starting_structure": "a calculated one from the Alexandria database"}, "values": {"refractive_index_at_long_wavelengths": 1.47, "electronic_permittivity": 2.16, "refractive_index_at_589_nm": 1.48, "refractive_index_at_589_nm_by_polarisation": {"at 14° from c": 1.47, "at 18° from b": 1.48, "nearly perpendicular to the bc plane": 1.5}, "birefringence_at_long_wavelengths": 0.038, "birefringence_at_589_nm": 0.035, "abbe_number": 34, "onset_of_direct_absorption_at_1_per_μm_eV": 3.33, "onset_above_band_gap_eV": 0.01, "onset_of_direct_absorption_at_10_per_μm_eV": 3.51, "direct_absorption_at_589_nm_per_μm": 0, "efficiency_of_an_ideal_solar_cell_0.5_μm_thick_by_direct_absorption_percent": 1.7}, "ground_state": {"method": "r²SCAN+U", "program": "dft", "energy_above_hull_meV_per_atom": 45, "magnetic_order": "ferromagnetic", "kind_of_order_is_decided_in_this_method": false}, "notes_on_the_results": {"notes": ["Every transition is moved up by 1.63 eV, which makes the least direct gap 3.33 eV, as in HSE06. That is also its band gap, to within 0.02 eV.", "The transition across r²SCAN+U's least direct gap, at the zone-boundary point k = (0.5, 0.5, 0.5), is weak: its Kane energy 2|p|²/m is 0.02 eV, as a mean over polarisations. No transition at that point up to 3.0 eV higher has a mean Kane energy of 1 eV.", "Some polarisation reaches 1 per μm at 3.33 eV, but from 4.09 to 4.90 eV none does, and only at 6.55 eV do they all. The first polarisation lies at 7° from b and the last at 57° from a, 64° apart. In between, the strongest absorption falls back to 0.00 per μm, at 4.37 eV.", "Up to 10 eV, the mean ε₂, smoothed by 0.1 eV, has peaks of 0.44 at 3.5 eV, 0.14 at 5.6 eV, 0.77 at 7.3 eV and 0.77 at 8.7 eV.", "A weaker band lies below the main absorption, and the onset at 1 per μm may be either's.", "The remaining notes are on the crystal's structure and ground state.", "The crystal's relaxation moved far from the starting structure.", "The crystal's relaxation began in space group R-3m with 18 atoms in the primitive cell, and didn't keep that symmetry.", "The magnetic order is undecided, since an order that lay near or below parallel spins in rougher runs has no final run on this structure."]}, "run_times": {"this_property": ["HSE06 single point with band energies (18 atoms, 3×3×3 k-mesh, bands at 8 k-points, spin-polarised): 1.9 min on 16 vCPUs (Intel Xeon).", "r²SCAN+U single point with independent-particle optics (18 atoms, 128 k-points, 156 bands, k·p interpolation between the k-points, spin-polarised): 2.2 min on 16 vCPUs (Intel Xeon).", "r²SCAN+U single point with independent-particle optics (18 atoms, 128 k-points, 1 k-point for the optics, 43 empty bands, spin-polarised): 77 s on 16 vCPUs (AMD EPYC).", "Together these used 86 vCPU-minutes."]}}